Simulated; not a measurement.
{"material": "amorphous SiO₂/largely crystalline HfO₂ with an oxide layer of Po, at 10.9×10¹⁴ cations/cm²", "family": "thinner and thicker dipole layers between amorphous silica and largely crystalline hafnia", "design": {"dopant": "Po", "codopant": null, "share": 50, "cations": 12}, "added_cations_1e14_per_cm2": {"Po": 10.88}, "method": "Learned potentials made this structure. NEP89 quenched the two films, and PET-MAD relaxed them, and then, with every mass set to 25 u, melted the middle of the stack at 5000 K, held it at 3200 K for 4.5 ps, cooled it to 1400 K in 9 ps and then to 100 K, and relaxed it. r²SCAN at 500 eV (PAW, Γ point, dipole correction) then relaxed it for up to 12 steps, towards 0.12 eV/Å. Atoms tagged 0 stayed where the potentials put them, and those tagged 2 moved as one body. The undoped stacks' and crystalline oxides' values were calculated beforehand in the DFT code, with the same PAW files. A threshold shift is the vacuum step of a blank, which is the same stack with a layer of HfO₂, less this stack's. The blank's layer has as many cations as this one. What HSE06 adds to the blank is taken from a blank with eight. No cell was tested for whether bonds still join the silica to the hafnia.", "check_against_measurements": "At this dose the method failed its check. With La, Al and Y, mean shifts from the blank were 0.37 V off, where predicting no shift gives 0.29, though the three came out in the measured order. From the stack with no layer, which wasn't the check's zero, they were 0.20 V off. The measured values were interpolated or scaled from other doses, and the other elements and quantities are unchecked at this one. No measured shift was compared for Po.", "limits": "There is no silicon channel, gate metal or fixed charge, and the layer was put at the interface by hand. The potentials have no explicit long-range electrostatics. PET-MAD's energies favour large dipoles more than r²SCAN's do, so it probably exaggerates differences between layers. The slab's free faces can set its gap. The melt's height is fixed by an assumed volume for each oxide, which the added thickness mostly repeats.", "note": "This is one small glass. Its step scatters from glass to glass by 0.6 to 1.2 V, depending on the layer, so only the mean of many is a prediction. A state's shares are as the DFT code divides it among the atoms, and another division would give other shares.", "zero_of_the_shifts": "The blank only adds HfO₂ to HfO₂, which should shift nothing, yet its vacuum step lies 0.41 ± 0.05 V from that of the stack with no layer, for an unknown cause. So the zero of these shifts is unsure by about that much, and those from the blank were mostly more negative than the measured ones.", "threshold_shift_of_all_cells_V": {"mean": -0.994, "standard_error": 0.062, "cells": 125, "mean_from_the_stack_with_no_layer": -0.578}, "r2SCAN": {"vacuum_step_hafnia_less_silica_eV": -1.283, "slab_gap_eV": 2.933, "highest_filled_state_shares": {"O": 0.89, "Si": 0.0, "Hf": 0.02, "Po": 0.09}, "lowest_empty_state_shares": {"O": 0.46, "Si": 0.01, "Hf": 0.03, "Po": 0.5}, "threshold_shift_V": 0.583, "largest_force_left_eV_per_angstrom": 0.572, "dopants": {"Po": {"effective_coordination_number": 4.19, "oxygen_bond_angstrom": 2.141, "share_of_its_oxygens_on_Si": 0.37, "share_of_its_oxygens_on_Hf": 0.47}}, "Si_O_Si_bridges": 40, "oxygens_on_one_Si": 16, "O_O_bonds": 0}, "structure_from_the_learned_potentials": {"cell_angstrom": [10.5, 10.5, 32.0], "elements": "O O O O O O Si Si O Si Si O Si Si O O O Si O O O O O Si O Si O O O O O O Si O O Si Si Si O Si O O O O Si O O O Si O O Si Si Si O Si O O O Si O Si O O O Si O O O Si O O O Hf O Hf O O Hf O O O O O Hf Hf O O O O O O Hf O Hf O O O O Hf O O O O O O Hf Hf Hf Hf O O Hf O O O Hf Hf O O O Hf O O O Hf Hf Hf O Hf O O O Hf Hf O O Hf O O O O O Hf O O O Po O O Po Po O O Po Po Po O Po Po O O O O Po O O Po O O O O O O Po O Po O O O", "tags": "010010110101110000001111100001100101110110010101000011100010001111111111211221122212122212112112111122211112121122222122212122222121121112112111111111111111111111111111111111111111", "positions_angstrom": [[6.141, 8.973, 7.779], [2.628, 0.548, 13.289], [9.391, 1.949, 9.539], [10.166, 5.298, 6.733], [0.989, 7.869, 10.398], [6.963, 2.756, 8.892], [8.329, 3.202, 9.664], [7.75, 5.989, 13.982], [1.742, 6.793, 5.961], [4.928, 8.774, 10.808], [8.683, 5.002, 7.339], [6.765, 9.816, 18.111], [1.492, 3.795, 15.328], [4.013, 7.406, 16.503], [5.403, 3.307, 6.934], [3.148, 7.397, 8.138], [1.824, 9.548, 8.462], [3.17, 6.574, 6.733], [3.683, 3.306, 8.912], [4.172, 9.455, 9.529], [6.563, 8.633, 10.917], [5.906, 10.483, 15.651], [9.033, 7.416, 11.116], [3.6, 3.384, 10.577], [5.763, 9.787, 20.84], [0.199, 6.823, 6.484], [8.494, 9.266, 7.055], [4.538, 7.1, 6.005], [6.724, 8.22, 5.484], [3.718, 1.891, 11.211], [4.502, 6.488, 15.27], [7.877, 6.436, 7.118], [0.592, 8.653, 9.049], [2.27, 4.159, 11.108], [10.077, 9.801, 9.533], [9.026, 0.41, 10.001], [0.064, 7.528, 11.695], [7.457, 7.379, 11.454], [7.638, 0.006, 9.294], [8.961, 3.562, 12.495], [4.757, 4.433, 11.12], [3.407, 5.007, 6.985], [8.854, 4.558, 8.913], [10.454, 3.586, 11.874], [5.357, 8.448, 6.422], [8.291, 3.754, 18.61], [4.016, 9.436, 6.764], [8.791, 0.274, 11.586], [8.147, 7.855, 6.273], [7.968, 3.675, 6.654], [6.979, 1.038, 6.946], [7.304, 10.127, 7.767], [4.046, 0.845, 12.461], [5.317, 5.779, 10.39], [10.188, 5.337, 18.681], [4.506, 4.257, 7.901], [0.11, 7.644, 7.886], [5.345, 5.358, 8.814], [0.713, 6.126, 12.207], [3.329, 9.028, 8.213], [9.567, 7.525, 5.506], [6.842, 2.643, 7.282], [7.969, 3.39, 11.221], [0.048, 8.675, 12.848], [6.861, 6.041, 10.758], [5.49, 9.988, 17.137], [2.778, 4.505, 16.054], [6.394, 5.285, 17.583], [4.498, 7.159, 10.799], [1.18, 4.572, 12.23], [5.106, 1.562, 13.433], [4.511, 9.841, 11.962], [10.424, 3.764, 26.514], [1.827, 9.824, 21.732], [8.013, 1.935, 16.582], [10.422, 10.454, 24.989], [5.172, 9.336, 24.701], [3.837, 2.861, 22.523], [8.481, 2.619, 22.669], [5.171, 6.614, 24.502], [5.173, 4.084, 24.692], [6.92, 3.764, 26.511], [0.7, 9.217, 20.005], [8.672, 9.339, 24.696], [5.081, 1.281, 22.183], [6.922, 5.202, 24.982], [10.424, 6.57, 26.454], [10.42, 1.32, 26.465], [6.835, 5.236, 22.895], [1.671, 9.334, 24.697], [10.452, 5.608, 22.924], [6.729, 10.393, 22.967], [1.671, 7.862, 26.086], [8.582, 0.996, 21.58], [9.878, 7.55, 19.572], [8.673, 4.089, 24.7], [8.591, 7.295, 17.743], [5.275, 6.874, 21.346], [1.401, 2.901, 18.872], [1.767, 6.189, 21.953], [5.18, 1.363, 24.504], [8.672, 6.616, 24.499], [3.419, 9.01, 26.516], [1.089, 4.126, 21.18], [3.689, 10.323, 22.822], [1.738, 0.309, 17.816], [3.019, 1.499, 19.255], [1.672, 2.615, 26.09], [8.578, 6.152, 22.279], [5.171, 7.863, 26.088], [8.854, 4.112, 21.37], [3.881, 3.395, 18.424], [10.424, 5.2, 24.982], [3.422, 6.567, 26.458], [1.676, 6.611, 24.5], [10.42, 9.011, 26.513], [3.422, 10.448, 24.988], [8.723, 9.487, 22.25], [6.921, 6.57, 26.457], [6.922, 9.012, 26.514], [8.673, 1.369, 24.505], [1.721, 2.842, 22.534], [1.674, 4.082, 24.696], [8.084, 6.498, 20.237], [3.423, 3.761, 26.513], [3.423, 5.2, 24.983], [8.671, 7.866, 26.084], [5.174, 2.616, 26.087], [3.424, 1.319, 26.457], [10.067, 3.574, 19.804], [1.668, 1.362, 24.507], [7.342, 7.956, 22.639], [1.643, 2.167, 15.445], [6.922, 10.454, 24.989], [5.463, 8.581, 22.426], [0.054, 10.118, 22.852], [3.093, 10.087, 20.074], [8.672, 2.616, 26.091], [3.359, 5.297, 22.92], [0.44, 7.95, 17.691], [6.926, 1.322, 26.465], [3.338, 5.214, 20.512], [5.891, 4.677, 20.04], [5.048, 4.546, 21.983], [7.233, 7.215, 13.053], [8.904, 2.329, 13.541], [5.212, 8.395, 16.958], [6.007, 3.36, 18.213], [9.758, 7.765, 21.685], [0.65, 10.178, 15.262], [10.095, 0.248, 13.192], [8.822, 5.142, 17.104], [4.809, 1.751, 20.244], [2.772, 8.415, 16.182], [6.166, 6.646, 19.402], [2.182, 8.91, 18.548], [7.279, 0.388, 19.731], [8.741, 5.017, 13.145], [2.478, 4.967, 18.688], [2.586, 0.296, 15.393], [1.168, 6.671, 20.063], [5.463, 3.128, 16.069], [10.385, 2.646, 23.11], [6.416, 2.791, 22.299], [9.57, 8.48, 16.203], [1.906, 1.42, 21.174], [0.091, 4.142, 16.037], [4.596, 4.491, 14.781], [9.252, 10.046, 17.483], [8.586, 6.628, 15.201], [9.544, 1.621, 19.165], [2.543, 8.02, 22.101], [3.815, 6.568, 17.922], [6.607, 4.963, 14.474], [7.018, 1.464, 14.759], [8.518, 10.336, 14.439], [9.991, 1.405, 17.192], [1.686, 4.232, 13.746], [8.434, 9.296, 20.196], [4.322, 0.436, 17.732]]}, "structure_after_r2SCAN": {"cell_angstrom": [10.5, 10.5, 32.0], "elements": "O O O O O O Si Si O Si Si O Si Si O O O Si O O O O O Si O Si O O O O O O Si O O Si Si Si O Si O O O O Si O O O Si O O Si Si Si O Si O O O Si O Si O O O Si O O O Si O O O Hf O Hf O O Hf O O O O O Hf Hf O O O O O O Hf O Hf O O O O Hf O O O O O O Hf Hf Hf Hf O O Hf O O O Hf Hf O O O Hf O O O Hf Hf Hf O Hf O O O Hf Hf O O Hf O O O O O Hf O O O Po O O Po Po O O Po Po Po O Po Po O O O O Po O O Po O O O O O O Po O Po O O O", "tags": "010010110101110000001111100001100101110110010101000011100010001111111111211221122212122212112112111122211112121122222122212122222121121112112111111111111111111111111111111111111111", "positions_angstrom": [[6.141, 8.973, 7.779], [2.46, 0.233, 13.066], [9.391, 1.949, 9.539], [10.166, 5.298, 6.733], [0.999, 7.858, 10.388], [6.963, 2.756, 8.892], [8.332, 3.197, 9.66], [7.735, 5.943, 13.936], [1.742, 6.793, 5.961], [4.961, 8.782, 10.792], [8.683, 5.002, 7.339], [6.76, 9.284, 17.961], [1.61, 3.611, 15.172], [3.902, 7.261, 15.991], [5.403, 3.307, 6.934], [3.148, 7.397, 8.138], [1.824, 9.548, 8.462], [3.17, 6.574, 6.733], [3.683, 3.306, 8.912], [4.172, 9.455, 9.529], [6.594, 8.605, 10.869], [6.175, 10.151, 15.47], [9.034, 7.394, 11.113], [3.579, 3.382, 10.555], [6.18, 9.278, 20.636], [0.199, 6.823, 6.484], [8.494, 9.266, 7.055], [4.538, 7.1, 6.005], [6.724, 8.22, 5.484], [3.668, 1.895, 11.21], [4.304, 6.222, 14.832], [7.877, 6.436, 7.118], [0.592, 8.653, 9.049], [2.228, 4.159, 11.003], [10.077, 9.801, 9.533], [9.027, 0.41, 10.0], [0.068, 7.489, 11.667], [7.455, 7.345, 11.437], [7.638, 0.006, 9.294], [8.971, 3.539, 12.507], [4.725, 4.431, 11.13], [3.407, 5.007, 6.985], [8.854, 4.558, 8.913], [10.483, 3.518, 11.921], [5.357, 8.448, 6.422], [8.738, 3.449, 18.272], [4.016, 9.436, 6.764], [8.842, 0.296, 11.592], [8.147, 7.855, 6.273], [7.968, 3.675, 6.654], [6.979, 1.038, 6.946], [7.304, 10.127, 7.767], [3.905, 0.8, 12.433], [5.307, 5.774, 10.39], [10.452, 5.25, 18.574], [4.506, 4.257, 7.901], [0.11, 7.644, 7.886], [5.345, 5.358, 8.814], [0.707, 6.087, 12.18], [3.329, 9.028, 8.213], [9.567, 7.525, 5.506], [6.842, 2.643, 7.282], [7.984, 3.355, 11.228], [0.075, 8.626, 12.836], [6.857, 6.0, 10.758], [5.598, 9.624, 16.876], [3.003, 3.998, 15.92], [6.591, 5.051, 17.579], [4.512, 7.166, 10.804], [1.198, 4.544, 12.181], [4.647, 1.55, 13.669], [4.635, 9.899, 11.936], [10.917, 3.547, 26.295], [2.293, 9.784, 21.532], [8.096, 1.71, 16.434], [10.915, 10.237, 24.77], [5.666, 9.119, 24.482], [4.354, 2.616, 22.218], [9.002, 2.314, 22.428], [5.665, 6.397, 24.283], [5.666, 3.867, 24.473], [7.414, 3.548, 26.292], [1.02, 9.079, 19.829], [9.165, 9.122, 24.477], [5.57, 1.027, 21.923], [7.415, 4.986, 24.763], [10.918, 6.353, 26.235], [10.913, 1.104, 26.246], [7.398, 4.955, 22.735], [2.164, 9.117, 24.478], [11.021, 5.288, 22.68], [7.175, 10.114, 22.738], [2.165, 7.645, 25.866], [8.927, 0.696, 21.366], [10.16, 7.358, 19.328], [9.166, 3.872, 24.481], [8.808, 7.152, 17.643], [5.75, 6.479, 21.461], [1.556, 2.588, 18.532], [2.228, 6.156, 21.674], [5.673, 1.146, 24.286], [9.165, 6.4, 24.28], [3.912, 8.793, 26.297], [1.683, 4.118, 20.648], [4.137, 10.168, 22.608], [1.886, 0.18, 17.59], [3.287, 1.321, 18.97], [2.165, 2.398, 25.871], [9.096, 5.876, 22.073], [5.665, 7.646, 25.869], [9.305, 3.872, 21.162], [4.185, 3.154, 18.425], [10.918, 4.984, 24.763], [3.916, 6.35, 26.239], [2.17, 6.394, 24.281], [10.914, 8.794, 26.294], [3.915, 10.231, 24.768], [9.191, 9.238, 22.0], [7.415, 6.354, 26.238], [7.416, 8.795, 26.295], [9.166, 1.152, 24.286], [2.261, 2.961, 22.205], [2.167, 3.865, 24.477], [8.358, 6.246, 20.097], [3.917, 3.545, 26.294], [3.916, 4.983, 24.764], [9.165, 7.65, 25.865], [5.667, 2.4, 25.868], [3.918, 1.103, 26.238], [10.39, 3.338, 19.535], [2.162, 1.145, 24.288], [7.873, 7.695, 22.471], [1.488, 1.99, 15.108], [7.416, 10.237, 24.77], [5.983, 8.28, 22.382], [0.508, 9.879, 22.621], [3.424, 9.912, 19.804], [9.166, 2.399, 25.872], [3.634, 4.93, 22.614], [0.647, 7.863, 17.456], [7.42, 1.105, 26.246], [3.914, 5.496, 20.084], [6.317, 4.296, 20.028], [5.622, 4.286, 21.946], [7.199, 7.182, 13.032], [8.907, 2.351, 13.593], [5.17, 8.089, 16.58], [6.245, 3.1, 18.028], [10.278, 7.433, 21.444], [0.676, 10.049, 15.189], [10.224, 0.183, 13.123], [9.075, 5.044, 16.956], [5.404, 1.323, 19.943], [2.825, 8.424, 15.59], [6.395, 6.31, 19.446], [2.412, 8.727, 18.355], [7.532, -0.082, 19.426], [8.769, 5.029, 13.08], [2.67, 4.936, 18.598], [2.633, 0.114, 15.19], [1.685, 6.64, 19.668], [5.653, 2.945, 15.98], [10.968, 2.366, 22.637], [6.919, 2.529, 22.172], [9.666, 8.388, 16.066], [2.438, 1.379, 20.916], [0.307, 4.184, 15.928], [4.681, 4.182, 14.582], [9.306, 9.917, 17.397], [8.578, 6.586, 15.145], [9.799, 1.368, 19.081], [2.979, 7.934, 21.862], [3.406, 6.501, 17.353], [6.647, 4.86, 14.421], [7.168, 1.259, 14.7], [8.65, 10.23, 14.364], [10.249, 1.232, 17.144], [1.841, 4.218, 13.647], [8.822, 8.94, 19.984], [4.48, 0.168, 17.432]]}, "run_times": ["melt and quench of 2 cells with the learned potential PET-MAD, 64 runs (180 atoms): 2,282 to 5,614 s each on 4 vCPUs (AMD EPYC, Intel Xeon).", "r²SCAN relaxation, 125 runs (180 atoms): 620 to 2,383 s each on 16 vCPUs (AMD EPYC, Intel Xeon).", "HSE06 single point, 4 runs (180 atoms): 995 to 1,113 s each on 16 vCPUs (AMD EPYC)."]}